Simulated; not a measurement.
{"formula": "Sb3Te", "space_group": "Cmcm", "property": "phonon-limited electrical resistivity", "method": {"name": "An attempt at harmonic phonons and their coupling to the electrons by linear response in r²SCAN, without spin–orbit coupling", "program": "dft", "known_error": "In our tests, several metals that have been made had an imaginary phonon in PBEsol, and of the 48 that didn't, three had one in r²SCAN."}, "notes": ["The second relaxation and the linear response have no dispersion forces."], "structure": {"cell": {"a": 8.911, "b": 8.964, "c": 6.134}, "sites": [["Sb", "4c", 0, 0.0183, 0.25], ["Sb", "8g", 0.2395, 0.24, 0.25], ["Te", "4c", 0, 0.4983, 0.25]], "relaxed_in": "r²SCAN+rVV10", "starting_structure": "a calculated one from the Alexandria database"}, "values": {"resistivity_300K_microohm_cm": null}, "ground_state": {"method": "r²SCAN+rVV10", "program": "dft", "energy_above_hull_meV_per_atom": 93, "magnetic_order": "none"}, "notes_on_the_results": {"notes": ["No value is given. In r²SCAN it has an imaginary harmonic phonon, of 7.7i meV at Γ. The crystal may distort, or be held by its atoms' own motion, or the functional may be wrong. In that phonon, Sb has 100% of the atoms' mean square displacement. That displacement is 100% along c. Of the mean square motion between Sb and its nearest neighbours (Sb), 74% is along the bonds and the rest across them. For the linear response, the crystal was first relaxed again in r²SCAN, where its volume is 2.8% larger and its cell's proportions change by 3%."]}, "run_times": {"this_property": ["r²SCAN single point, 2 runs (8 atoms): 9 s (36 k-points) and 30 s (360 k-points) on 4 vCPUs (Intel Xeon).", "r²SCAN relaxation, 2 runs (8 atoms): 9 s (144 k-points, 10 steps) and 12 s (360 k-points, 9 steps) on 16 vCPUs (AMD EPYC).", "r²SCAN DFPT electron–phonon coupling with its ground state, Boltzmann resistivity and Eliashberg equations, stopped early after an imaginary phonon (8 atoms, 216 k-points, 8-point q-mesh): 3.5 min on 60 vCPUs (Intel Xeon).", "Together these used 3.6 vCPU-hours."]}}